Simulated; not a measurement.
{"formula": "Tl2(HF2)F", "space_group": "Immm", "property": "relaxed structure and formation energy", "method": {"name": "r²SCAN+rVV10", "program": "our DFT code", "known_error": "On layered crystals in our tests, it missed measured formation enthalpies by 0.08 eV per atom and volumes by 1.9% on average; but in 131 F-rich crystals, r²SCAN+rVV10, mostly without a U, made every volume smaller than the measured one, by 6% on average. Its competing phases and elements may have used any of our builds. Put on one zero, their energies agreed within 0.13 meV per atom in nine of ten, but about one magnetic run in fifty ended in another state."}, "notes": ["A learned potential took the relaxation's first steps, and DFT finished it. No distortion of lower symmetry was looked for, except any that an order of spins or orbitals brings, so the crystal may be unstable against one.", "The values with spin–orbit coupling rest on a further run, with no atom moved. All the others leave it out. In our tests on six compounds, our DFT code and VASP differed by 0.01 eV per atom on average in the coupling's effect on the formation energy.", "The hull is built from a list of measured and predicted phases of these elements, in the same method. Most of those were relaxed by a learned potential and then loosely by DFT, which in a few left the potential's cell as it was.", "Without spin–orbit coupling, which lowers free atoms of Tl, Pb, Bi and Po, the cohesive energy is too high.", "A label such as Tl1 counts that element's sites, in the structure's order.", "The formation energy is relative to hcp Tl, H₂ molecules and F₂ molecules.", "Without spin–orbit coupling, the gap in r²SCAN+rVV10 of a halide of Tl or Pb is typically about 10% too narrow.", "With spin–orbit coupling a gap in r²SCAN+rVV10 is usually too narrow, so it needn't be nearer the real one than the gap without."], "values": {"formation_energy_eV_per_atom": -1.827, "energy_above_hull_meV_per_atom": 30, "cohesive_energy_eV_per_atom": 3.44, "band_gap_eV": 3.32, "gap_is_direct": false, "least_direct_gap_eV": 3.55, "density_g_per_cm3": 7.18, "volume_Å3_per_atom": 17.99, "magnetic_order": "none", "formation_energy_with_spin_orbit_eV_per_atom": -1.764, "band_gap_with_spin_orbit_eV": 3.14, "least_direct_gap_with_spin_orbit_eV": 3.39, "dimensions_of_bonding": 2, "is_polar": false, "nearest_neighbours_Å": {"H–F": 1.14, "Tl–F": 2.5}, "neighbours": {"Tl1": "6 F (2 at 2.50 and 4 at 2.88 Å, the nearest two 78° apart)", "Tl2": "4 F (2 at 2.60 and 2 at 2.80 Å) [TlF₄, all to one side, with angles of 76, 110 and 129°; 4 more F at 3.14 Å]", "H": "2 F at 1.14 Å (178° apart)", "F1": "4 Tl (2 at 2.50 and 2 at 2.60 Å)", "F2": "1 H at 1.14 Å and 3 Tl (1 at 2.80 and 2 at 2.88 Å)"}, "shortest_distances_of_other_pairs_Å": {"Tl–Tl": 3.44}, "lowest_mixture_of_other_formulas": [{"formula": "TlHF2", "space_group": "I4/mcm", "share_of_atoms": 0.667, "formation_energy_eV_per_atom": -1.841, "structure_is_from": "OQMD"}, {"formula": "TlF", "space_group": "Pbcm", "share_of_atoms": 0.333, "formation_energy_eV_per_atom": -1.889, "structure_is_from": "the Materials Project"}], "energy_above_that_mixture_meV_per_atom": 30}, "structure": {"cell": {"a": 4.251, "b": 7.337, "c": 13.845}, "sites": [["Tl", "4g", 0, 0.2345, 0], ["Tl", "4i", 0, 0, 0.2792], ["H", "4j", 0.5, 0, 0.1327], ["F", "4j", 0.5, 0, 0.3868], ["F", "8l", 0, 0.3447, 0.3662]], "relaxed_in": "r²SCAN+rVV10", "before_relaxation": {"source": "a calculated one from the Alexandria database", "space_group": "C2/m", "cell": {"a": 8.758, "b": 14.667, "c": 4.31, "beta": 118.76}, "sites": [["Tl", "4g", 0, 0.2112, 0], ["Tl", "4i", 0.2631, 0, 0.7575], ["H", "4h", 0, 0.3667, 0.5], ["F", "4h", 0, 0.107, 0.5], ["F", "8j", 0.15, 0.3661, 0.6576]]}}, "notes_on_the_results": {"notes": ["The crystal's relaxation began in space group C2/m with 12 atoms in the primitive cell, and ended within 0.03 Å of the higher symmetry of space group Immm.", "Through its 6 F, Tl1 shares edges with 7 Tl. Through its 4 F, Tl2 shares edges with 4 Tl, and corners with 2 Tl (Tl–F–Tl 110°).", "The strongest bonds, judged by their lengths, form layers, and the shortest contact between those is Tl–H at 2.94 Å. Between atoms other than H it is Tl–F at 3.14 Å.", "Another structure of this formula, one from Alexandria in space group C2/m, lies 2 meV per atom below the crystal, which counts as a tie, and has nearly the same volume.", "No moments survive from a start with parallel spins.", "The band gap is indirect, from the zone-boundary point k = (0.5, 0, 0.5) to a point near k = (0, 0, 0.18). The least direct gap lies at a point near k = (0.49, 0, 0). Here k is in the reciprocal axes of the conventional cell."]}, "run_times": {"relaxation_and_ground_state": ["The learned potential PET-MAD, first guess at the structure, which DFT may not use (12 atoms): 13 s on 4 vCPUs (AMD EPYC).", "Our DFT code, r²SCAN+rVV10 single point, 2 runs (12 atoms, 45 k-points): 9 s and 10 s (spin-polarised) on 4 vCPUs.", "Our DFT code, r²SCAN+rVV10 relaxation, 2 runs (12 atoms): 7 s (192 k-points, 2 steps) and 9 s (45 k-points, 9 steps) on 16 vCPUs.", "Our DFT code, r²SCAN+rVV10 single point with band energies, 3 runs (12 atoms, 45 k-points): from 5 s (bands at 44 k-points) to 7 s (bands at 56 k-points) on 16 vCPUs (AMD EPYC), summing to 18 s.", "Our DFT code, r²SCAN+rVV10+SOC single point with band energies, 2 runs (12 atoms, 45 k-points): 7 s (bands at 13 k-points) and 7 s (with a search for the band edges over many further k-points) on 16 vCPUs (AMD EPYC).", "Together these used 15 vCPU-minutes."]}}